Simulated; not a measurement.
{"series": "Responses to fields and strains: Wurtzites with 8 B on cation sites, in a cell of 48 formula units, as a film at -3% strain", "what_changes": "the host", "about": "These values are gathered from the members' own records, and the series may have further members that aren't given here. A pair of members is compared in the methods that have both. The methods disagree on it if two put it in opposite orders, each by more than any stated margin, and it's otherwise too close to tell if one is within that margin. Signs are counted likewise. A percentage is null where the mean size is within the margin. Agreement between methods doesn't show that they're right.", "quantities": [{"quantity": "the wurtzite phase's static permittivity along c", "methods_and_checks": [{"for": ["AlN", "Al0.67Sc0.33N"], "about": "DFT, for one domain at 0 K, from structures that the learned potential PET-MAD proposed. Each functional has its own relaxations. Against measurements, the static permittivity of stress-free cells in r²SCAN+rVV10 had errors of −35 to +15% (9 values) in AlN and its alloys."}, {"for": ["GaN"], "about": "DFT, for one domain at 0 K, from structures that the learned potential PET-MAD proposed. Each functional has its own relaxations. Against measurements, the static permittivity of stress-free cells in r²SCAN+rVV10 had errors of +0 to +1% (2 values) in GaN."}], "members": [{"member": "AlN", "note": "Its own record lists a doubt. The wurtzite phase's ions don't respond linearly to strains of ±0.5% in r²SCAN+rVV10, so its linear values may hold only for much smaller ones.", "r²SCAN+rVV10": 11.3, "r²SCAN": 11.01, "PBEsol": 12.08, "LDA": 10.46}, {"member": "GaN", "r²SCAN+rVV10": 11.32, "r²SCAN": 11.42, "PBEsol": 11.84, "LDA": 11.46}, {"member": "Al0.67Sc0.33N", "r²SCAN+rVV10": 15.5, "r²SCAN": 15.85, "PBEsol": 16.63, "LDA": 15.8}], "agreement": {"margin": 0.05, "all methods": {"on_each_member's_sign": {"agree": 3, "disagree": 0}, "on_each_pair's_order": {"agree": 2, "disagree": 1}}, "r²SCAN against r²SCAN+rVV10": {"on_each_member's_sign": {"agree": 3, "disagree": 0}, "on_each_pair's_order": {"agree": 2, "disagree": 0, "too_close_to_tell": 1}, "mean_difference": 0.0533, "mean_absolute_difference_as_percent_of_the_mean_size": 1.9, "mean_absolute_difference_in_changes_between_members_as_percent_of_their_mean_size": 15.2}, "PBEsol against r²SCAN+rVV10": {"on_each_member's_sign": {"agree": 3, "disagree": 0}, "on_each_pair's_order": {"agree": 2, "disagree": 0, "too_close_to_tell": 1}, "mean_difference": 0.81, "mean_absolute_difference_as_percent_of_the_mean_size": 6.4, "mean_absolute_difference_in_changes_between_members_as_percent_of_their_mean_size": 14.5}, "LDA against r²SCAN+rVV10": {"on_each_member's_sign": {"agree": 3, "disagree": 0}, "on_each_pair's_order": {"agree": 2, "disagree": 0, "too_close_to_tell": 1}, "mean_difference": -0.133, "mean_absolute_difference_as_percent_of_the_mean_size": 3.4, "mean_absolute_difference_in_changes_between_members_as_percent_of_their_mean_size": 27.1}}}, {"quantity": "the wurtzite phase's e33, in C/m²", "methods_and_checks": [{"for": ["AlN", "Al0.67Sc0.33N"], "about": "DFT, for one domain at 0 K, from structures that the learned potential PET-MAD proposed. Each functional has its own relaxations. Against measurements, the constants e of stress-free cells in r²SCAN+rVV10 had errors of −13 to +24% (14 values) in AlN and its alloys."}, {"for": ["GaN"], "about": "DFT, for one domain at 0 K, from structures that the learned potential PET-MAD proposed. Each functional has its own relaxations. This quantity wasn't checked against measurements in GaN."}], "members": [{"member": "AlN", "note": "Its own record lists a doubt. The wurtzite phase's ions don't respond linearly to strains of ±0.5% in r²SCAN+rVV10, so its linear values may hold only for much smaller ones.", "r²SCAN+rVV10": -0.43, "r²SCAN": -0.23, "PBEsol": -0.77, "LDA": 0.24}, {"member": "GaN", "r²SCAN+rVV10": -0.25, "r²SCAN": -0.31, "PBEsol": -0.22, "LDA": -0.22}, {"member": "Al0.67Sc0.33N", "r²SCAN+rVV10": 1.37, "r²SCAN": 1.17, "PBEsol": 1.48, "LDA": 1.72}], "agreement": {"margin": 0.015, "all methods": {"on_each_member's_sign": {"agree": 2, "disagree": 1}, "on_each_pair's_order": {"agree": 2, "disagree": 1}}, "r²SCAN against r²SCAN+rVV10": {"on_each_member's_sign": {"agree": 3, "disagree": 0}, "on_each_pair's_order": {"agree": 2, "disagree": 1}, "mean_difference": -0.02, "mean_absolute_difference_as_percent_of_the_mean_size": 22.4, "mean_absolute_difference_in_changes_between_members_as_percent_of_their_mean_size": 22.2}, "PBEsol against r²SCAN+rVV10": {"on_each_member's_sign": {"agree": 3, "disagree": 0}, "on_each_pair's_order": {"agree": 3, "disagree": 0}, "mean_difference": -0.0667, "mean_absolute_difference_as_percent_of_the_mean_size": 23.4, "mean_absolute_difference_in_changes_between_members_as_percent_of_their_mean_size": 25.0}, "LDA against r²SCAN+rVV10": {"on_each_member's_sign": {"agree": 2, "disagree": 1}, "on_each_pair's_order": {"agree": 2, "disagree": 1}, "mean_difference": 0.35, "mean_absolute_difference_as_percent_of_the_mean_size": 51.2, "mean_absolute_difference_in_changes_between_members_as_percent_of_their_mean_size": 35.6}}}, {"quantity": "the wurtzite phase's d33 with its plane clamped, in pm/V", "methods_and_checks": [{"for": ["AlN", "Al0.67Sc0.33N"], "about": "DFT, for one domain at 0 K, from structures that the learned potential PET-MAD proposed. Each functional has its own relaxations. Against measurements, the constants d of stress-free cells in r²SCAN+rVV10 had errors of −22 to +28% (9 values) in AlN and its alloys."}, {"for": ["GaN"], "about": "DFT, for one domain at 0 K, from structures that the learned potential PET-MAD proposed. Each functional has its own relaxations. This quantity wasn't checked against measurements in GaN."}], "members": [{"member": "AlN", "note": "Its own record lists a doubt. The wurtzite phase's ions don't respond linearly to strains of ±0.5% in r²SCAN+rVV10, so its linear values may hold only for much smaller ones.", "r²SCAN+rVV10": -1.03, "r²SCAN": -0.52, "PBEsol": -2.28, "LDA": 0.56}, {"member": "GaN", "r²SCAN+rVV10": -0.53, "r²SCAN": -0.67, "PBEsol": -0.5, "LDA": -0.47}, {"member": "Al0.67Sc0.33N", "r²SCAN+rVV10": 5.17, "r²SCAN": 4.49, "PBEsol": 6.05, "LDA": 6.71}], "agreement": {"margin": 0.05, "all methods": {"on_each_member's_sign": {"agree": 2, "disagree": 1}, "on_each_pair's_order": {"agree": 2, "disagree": 1}}, "r²SCAN against r²SCAN+rVV10": {"on_each_member's_sign": {"agree": 3, "disagree": 0}, "on_each_pair's_order": {"agree": 2, "disagree": 1}, "mean_difference": -0.103, "mean_absolute_difference_as_percent_of_the_mean_size": 19.8, "mean_absolute_difference_in_changes_between_members_as_percent_of_their_mean_size": 19.2}, "PBEsol against r²SCAN+rVV10": {"on_each_member's_sign": {"agree": 3, "disagree": 0}, "on_each_pair's_order": {"agree": 3, "disagree": 0}, "mean_difference": -0.113, "mean_absolute_difference_as_percent_of_the_mean_size": 32.1, "mean_absolute_difference_in_changes_between_members_as_percent_of_their_mean_size": 34.4}, "LDA against r²SCAN+rVV10": {"on_each_member's_sign": {"agree": 2, "disagree": 1}, "on_each_pair's_order": {"agree": 2, "disagree": 1}, "mean_difference": 1.06, "mean_absolute_difference_as_percent_of_the_mean_size": 47.4, "mean_absolute_difference_in_changes_between_members_as_percent_of_their_mean_size": 24.7}}}, {"quantity": "the wurtzite phase's thickness coupling kt², in %", "methods_and_checks": [{"for": ["AlN", "Al0.67Sc0.33N"], "about": "DFT, for one domain at 0 K, from structures that the learned potential PET-MAD proposed. Each functional has its own relaxations. Against measurements, the coupling of stress-free cells in r²SCAN+rVV10 had errors of −4 to +94% (7 values) in AlN and its alloys."}, {"for": ["GaN"], "about": "DFT, for one domain at 0 K, from structures that the learned potential PET-MAD proposed. Each functional has its own relaxations. This quantity wasn't checked against measurements in GaN."}], "members": [{"member": "AlN", "note": "Its own record lists a doubt. The wurtzite phase's ions don't respond linearly to strains of ±0.5% in r²SCAN+rVV10, so its linear values may hold only for much smaller ones.", "r²SCAN+rVV10": 0.4, "r²SCAN": 0.1, "PBEsol": 1.6, "LDA": 0.1}, {"member": "GaN", "r²SCAN+rVV10": 0.1, "r²SCAN": 0.2, "PBEsol": 0.1, "LDA": 0.1}, {"member": "Al0.67Sc0.33N", "r²SCAN+rVV10": 4.9, "r²SCAN": 3.6, "PBEsol": 5.7, "LDA": 7.6}], "agreement": {"margin": 0.15, "all methods": {"on_each_member's_sign": {"agree": 1, "disagree": 0, "too_close_to_tell": 2}, "on_each_pair's_order": {"agree": 2, "disagree": 0, "too_close_to_tell": 1}}, "r²SCAN against r²SCAN+rVV10": {"on_each_member's_sign": {"agree": 1, "disagree": 0, "too_close_to_tell": 2}, "on_each_pair's_order": {"agree": 2, "disagree": 0, "too_close_to_tell": 1}, "mean_difference": -0.5, "mean_absolute_difference_as_percent_of_the_mean_size": 31.5, "mean_absolute_difference_in_changes_between_members_as_percent_of_their_mean_size": 29.2}, "PBEsol against r²SCAN+rVV10": {"on_each_member's_sign": {"agree": 2, "disagree": 0, "too_close_to_tell": 1}, "on_each_pair's_order": {"agree": 3, "disagree": 0}, "mean_difference": 0.667, "mean_absolute_difference_as_percent_of_the_mean_size": 37.0, "mean_absolute_difference_in_changes_between_members_as_percent_of_their_mean_size": 25.0}, "LDA against r²SCAN+rVV10": {"on_each_member's_sign": {"agree": 1, "disagree": 0, "too_close_to_tell": 2}, "on_each_pair's_order": {"agree": 2, "disagree": 0, "too_close_to_tell": 1}, "mean_difference": 0.8, "mean_absolute_difference_as_percent_of_the_mean_size": 55.6, "mean_absolute_difference_in_changes_between_members_as_percent_of_their_mean_size": 62.5}}}, {"quantity": "the wurtzite phase's C33, in GPa", "methods_and_checks": [{"for": ["AlN", "Al0.67Sc0.33N"], "about": "DFT, for one domain at 0 K, from structures that the learned potential PET-MAD proposed. Each functional has its own relaxations. Against measurements, the stiffness of stress-free cells in r²SCAN+rVV10 had errors of −16 to +14% (19 values) in AlN and its alloys."}, {"for": ["GaN"], "about": "DFT, for one domain at 0 K, from structures that the learned potential PET-MAD proposed. Each functional has its own relaxations. Against measurements, the stiffness of stress-free cells in r²SCAN+rVV10 had errors of −2 to +5% (5 values) in GaN."}], "members": [{"member": "AlN", "note": "Its own record lists a doubt. The wurtzite phase's ions don't respond linearly to strains of ±0.5% in r²SCAN+rVV10, so its linear values may hold only for much smaller ones.", "r²SCAN+rVV10": 416.0, "r²SCAN": 431.0, "PBEsol": 339.0, "LDA": 436.0}, {"member": "GaN", "r²SCAN+rVV10": 466.0, "r²SCAN": 459.0, "PBEsol": 444.0, "LDA": 468.0}, {"member": "Al0.67Sc0.33N", "r²SCAN+rVV10": 264.0, "r²SCAN": 260.0, "PBEsol": 245.0, "LDA": 257.0}], "agreement": {"margin": 1.5, "all methods": {"on_each_member's_sign": {"agree": 3, "disagree": 0}, "on_each_pair's_order": {"agree": 3, "disagree": 0}}, "r²SCAN against r²SCAN+rVV10": {"on_each_member's_sign": {"agree": 3, "disagree": 0}, "on_each_pair's_order": {"agree": 3, "disagree": 0}, "mean_difference": 1.33, "mean_absolute_difference_as_percent_of_the_mean_size": 2.3, "mean_absolute_difference_in_changes_between_members_as_percent_of_their_mean_size": 10.9}, "PBEsol against r²SCAN+rVV10": {"on_each_member's_sign": {"agree": 3, "disagree": 0}, "on_each_pair's_order": {"agree": 3, "disagree": 0}, "mean_difference": -39.3, "mean_absolute_difference_as_percent_of_the_mean_size": 10.3, "mean_absolute_difference_in_changes_between_members_as_percent_of_their_mean_size": 28.7}, "LDA against r²SCAN+rVV10": {"on_each_member's_sign": {"agree": 3, "disagree": 0}, "on_each_pair's_order": {"agree": 3, "disagree": 0}, "mean_difference": 5.0, "mean_absolute_difference_as_percent_of_the_mean_size": 2.5, "mean_absolute_difference_in_changes_between_members_as_percent_of_their_mean_size": 13.4}}}]}